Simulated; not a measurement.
{"formula": "C14H38N8NiO12", "space_group": "P-1", "property": "relaxed structure and formation energy", "method": {"name": "r²SCAN+rVV10", "program": "dft", "known_error": "On molecular and organic crystals with hydrogen in our tests, none with a Hubbard U, it put 14 formation energies 0.1 eV per atom below their measured enthalpies, and made volumes 5% too small, on average. Its competing phases and elements may have used any of our builds. Put on one zero, their energies agreed within 0.13 meV per atom in nine of ten, but about one magnetic run in fifty ended in another state."}, "notes": ["The hull is built from a list of measured and predicted phases of these elements, in the same method. Most of those were relaxed by a learned potential and then loosely by DFT, which in a few left the potential's cell as it was.", "In our tests the cohesive energies of 22 transition metals missed by 0.4 eV per atom on average, and a compound carries its elements' errors in proportion.", "The formation energy leaves out zero-point energy, which matters with so much hydrogen, and in our tests those of compounds rich in N–H bonds lay 0.06 to 0.19 eV per atom below their measured enthalpies.", "The cohesive energy is relative to free atoms, and not to free molecules.", "An organic compound can lie far above the hull and still keep, since its bonds change only over high barriers.", "The groups are judged by their atoms' distances, and leave out bonds to metals.", "A label such as N1 counts that element's sites, in the structure's order.", "The formation energy is relative to N₂ molecules, H₂ molecules, ferromagnetic fcc Ni, graphite and O₂ molecules.", "Our list of phases has no other structure of this formula, so none was compared.", "Without a U, the gap in r²SCAN+rVV10 of a compound with moments on an open d shell can be several times too narrow.", "r²SCAN+rVV10 can choose the wrong magnetic order, or give one to a crystal that really has none."], "caution": "Some of these results are doubtful; see the notes after them.", "values": {"formation_energy_eV_per_atom": -0.463, "energy_above_hull_meV_per_atom": 184, "cohesive_energy_eV_per_atom": 4.22, "band_gap_eV": 1.43, "gap_is_direct": true, "least_direct_gap_eV": 1.43, "density_g_per_cm3": 1.63, "volume_Å3_per_atom": 7.96, "magnetic_order": "ferromagnetic", "kind_of_order_is_decided_in_this_method": false, "net_moment_μB_per_formula_unit": 2.0, "covalent_groups_of_non_metals_per_formula_unit": {"C5H5N2O3": 2, "C2H8N2": 2, "H2O": 6}, "dimensions_of_bonding": 0, "is_polar": false, "nearest_neighbours_Å": {"H–O": 0.97, "N–H": 1.02, "H–C": 1.09, "N–C": 1.16, "C–O": 1.22, "N–O": 1.28, "N–Ni": 2.08}, "neighbours": {"N1": "1 C at 1.16 Å and 1 Ni at 2.08 Å (C–N–Ni 159°)", "N2 and N3": "2 H at 1.02 Å (106 to 107° apart), 1 C at 1.47 to 1.48 Å and 1 Ni at 2.09 Å (C–N–Ni 107 to 109°)", "N4": "1 O at 1.28 Å and 1 C at 1.33 Å (O–N–C 118°)", "H1, H2, H4, H8, H10, H12, H15, H17 and H19": "1 C at 1.09 to 1.10 Å", "H3, H13 and H18": "1 O at 0.97 to 0.98 Å, facing 1 O at 1.77 to 1.86 Å (O–H···O 173 to 174°)", "H5, H6 and H11": "1 O at 0.99 Å, facing 1 O at 1.69 to 1.70 Å (O–H···O 168 to 177°)", "H7 and H9": "1 N at 1.02 Å, facing 1 O at 2.43 Å (N–H···O 138 to 142°)", "H14 and H16": "1 N at 1.02 Å, facing 1 O at 2.08 to 2.15 Å (N–H···O 144 to 154°)", "Ni": "6 N (2 at 2.08 and 4 at 2.09 Å) [NiN₆ octahedron, angles 84 to 96°]", "C1 and C3": "2 H at 1.09 to 1.10 Å (108° apart), 1 N at 1.47 to 1.48 Å and 1 C at 1.52 Å (N–C–C 109 to 110°)", "C2": "1 N at 1.16 Å and 1 C at 1.41 Å (N–C–C 179°)", "C4": "1 N at 1.33 Å and 2 C at 1.41 and 1.47 Å", "C5": "3 H at 1.09 Å and 1 C at 1.50 Å", "C6": "2 O at 1.22 and 1.33 Å (124° apart) and 1 C at 1.47 Å", "C7": "2 H at 1.09 Å (108° apart), 1 O at 1.46 Å and 1 C at 1.50 Å (O–C–C 108°)", "O1, O3 and O5": "2 H at 0.97 to 0.99 Å (105 to 108° apart)", "O2": "1 N at 1.28 Å", "O4": "2 C at 1.33 and 1.46 Å (115° apart)", "O6": "1 C at 1.22 Å"}, "lowest_mixture_of_other_formulas": [{"formula": "(NH4)2CO3·H2O", "space_group": "Pnma", "share_of_atoms": 0.466, "formation_energy_eV_per_atom": -0.855, "structure_is_from": "OQMD"}, {"formula": "NH3·H2O", "space_group": "Pbca", "share_of_atoms": 0.288, "formation_energy_eV_per_atom": -0.675}, {"formula": "C", "share_of_atoms": 0.158}, {"formula": "NH4CH2O2N", "space_group": "Ibam", "share_of_atoms": 0.075, "formation_energy_eV_per_atom": -0.731, "structure_is_from": "the Materials Project"}, {"formula": "Ni", "share_of_atoms": 0.014}], "energy_above_that_mixture_meV_per_atom": 184}, "structure": {"cell": {"a": 6.573, "b": 8.609, "c": 10.745, "alpha": 82.31, "beta": 80.18, "gamma": 76.98}, "sites": [["N", "2i", 0.0647, 0.7548, 0.0551], ["N", "2i", 0.1312, 0.0397, 0.1537], ["N", "2i", 0.2819, 0.9602, 0.8744], ["N", "2i", 0.311, 0.3749, 0.1722], ["H", "2i", -0.0013, 0.8721, 0.666], ["H", "2i", 0.0759, 0.7475, 0.8015], ["H", "2i", 0.142, 0.6433, 0.3311], ["H", "2i", 0.102, 0.5752, 0.6341], ["H", "2i", 0.1429, 0.2346, 0.5225], ["H", "2i", 0.1917, 0.7848, 0.3941], ["H", "2i", 0.1942, 0.9329, 0.1996], ["H", "2i", 0.2022, 0.0641, 0.6979], ["H", "2i", 0.2482, 0.1027, 0.1283], ["H", "2i", 0.246, 0.3037, 0.7353], ["H", "2i", 0.2752, 0.292, 0.3943], ["H", "2i", 0.3168, 0.4755, 0.5322], ["H", "2i", 0.3265, 1.0047, 0.4288], ["H", "2i", 0.3562, 0.0528, 0.8705], ["H", "2i", 0.3697, 0.873, 0.6918], ["H", "2i", 0.3817, 0.8601, 0.9069], ["H", "2i", 0.3532, 0.6263, 0.618], ["H", "2i", 0.4933, 0.8491, 0.4562], ["H", "2i", 0.4997, 0.3489, 0.7167], ["Ni", "1a", 0, 0, 0], ["C", "2i", 0.0421, 0.8716, 0.7601], ["C", "2i", 0.1561, 0.6227, 0.0591], ["C", "2i", 0.2353, 0.9446, 0.7477], ["C", "2i", 0.2648, 0.4612, 0.0645], ["C", "2i", 0.2717, 0.5279, 0.6223], ["C", "2i", 0.3319, 0.3791, 0.9485], ["C", "2i", 0.3313, 0.4006, 0.7274], ["O", "2i", 0.0783, 0.742, 0.37], ["O", "2i", 0.257, 0.4429, 0.2746], ["O", "2i", 0.2773, 0.2057, 0.4651], ["O", "2i", 0.2741, 0.474, 0.8465], ["O", "2i", 0.3694, 0.8915, 0.4132], ["O", "2i", 0.4299, 0.2409, 0.9457]], "relaxed_in": "r²SCAN+rVV10", "before_relaxation": {"source": "a measured one from the Crystallography Open Database", "space_group": "P-1", "cell": {"a": 6.69, "b": 8.833, "c": 11.044, "alpha": 83.11, "beta": 81.19, "gamma": 75.69}, "sites": [["N", "2i", 0.0777, 0.7517, 0.0532], ["N", "2i", 0.1266, 0.0414, 0.151], ["N", "2i", 0.2751, 0.9655, 0.8785], ["N", "2i", 0.301, 0.372, 0.1736], ["H", "2i", 0.0045, 0.8794, 0.6833], ["H", "2i", 0.0906, 0.7662, 0.7945], ["H", "2i", 0.1353, 0.6462, 0.3381], ["H", "2i", 0.1417, 0.5666, 0.6486], ["H", "2i", 0.164, 0.2376, 0.5052], ["H", "2i", 0.1816, 0.7456, 0.4086], ["H", "2i", 0.1911, 0.9501, 0.1885], ["H", "2i", 0.1921, 0.0585, 0.7121], ["H", "2i", 0.2199, 0.1005, 0.1266], ["H", "2i", 0.2609, 0.3141, 0.7406], ["H", "2i", 0.2779, 0.2738, 0.3998], ["H", "2i", 0.3244, 0.4717, 0.561], ["H", "2i", 0.3295, 0.9836, 0.4259], ["H", "2i", 0.3356, 0.0461, 0.8776], ["H", "2i", 0.3498, 0.894, 0.7068], ["H", "2i", 0.3639, 0.8768, 0.9032], ["H", "2i", 0.3656, 0.5961, 0.6382], ["H", "2i", 0.479, 0.8483, 0.4475], ["H", "2i", 0.4847, 0.3451, 0.7312], ["Ni", "1a", 0, 0, 0], ["C", "2i", 0.0479, 0.8754, 0.7638], ["C", "2i", 0.1599, 0.6218, 0.0605], ["C", "2i", 0.2282, 0.9544, 0.7541], ["C", "2i", 0.2612, 0.4585, 0.0692], ["C", "2i", 0.2878, 0.5183, 0.6379], ["C", "2i", 0.328, 0.3751, 0.9569], ["C", "2i", 0.3372, 0.3942, 0.7409], ["O", "2i", 0.0864, 0.7298, 0.3758], ["O", "2i", 0.246, 0.4403, 0.2701], ["O", "2i", 0.2747, 0.2064, 0.4644], ["O", "2i", 0.2775, 0.4688, 0.8566], ["O", "2i", 0.3645, 0.8911, 0.4166], ["O", "2i", 0.4195, 0.2378, 0.9555]]}}, "measured": ["Measured at 100 K: a = 6.690 Å, b = 8.833 Å, c = 11.044 Å, α = 83.11°, β = 81.19° and γ = 75.69° (Acta Crystallographica E, 2007; COD 2211955). The relaxed volume is 6.7% smaller. In the measured cell, the relaxed fractional coordinates put every atom but H within 0.22 Å of its measured place, and every H within 0.39 Å. A measured place of H is often rough, above all where it was found with X-rays, which hardly see H and put it too near the atom that it is bonded to. One N atom's nearest O in the measured crystal lies at 1.25 Å, and in the relaxed one those two lie 1.27 Å apart. Either the calculation or the measurement may be at fault, since published coordinates are often much less sure than the cell."], "notes_on_the_results": {"notes": ["DFT reaches this structure both by itself and after a learned potential has taken the relaxation's first steps. No distortion of lower symmetry was looked for, except any that an order of spins or orbitals brings, so the crystal may be unstable against one.", "Another state ties with parallel spins, which are shown by convention.", "The lowest orders that were compared lie within 1 meV per magnetic atom of each other, so in this method the crystal would order only below about 10 K, if at all, unless other pairs of spins couple more strongly.", "Its volume ends 7% smaller than in the measured structure from which it began. The calculation leaves out thermal and zero-point expansion.", "The strongest bonds, judged by their lengths, form separate NiC₁₄O₆N₈H₂₆ and H₂O groups, and the shortest contact between those is H–O at 1.69 Å. That joins two of one kind of part, and not parts of different kinds. Between atoms other than H it is O–O at 2.66 Å.", "The magnetic order is undecided, since the lowest states are too close to rank with confidence.", "The band gap is direct, at the zone-boundary point k = (0, 0.5, 0.5). Both edges of the gap belong to the majority spin. The valence bands are as high at the zone-boundary point k = (0, 0, 0.5), to within 0.01 eV. Here k is in the reciprocal axes of the conventional cell."]}, "run_times": {"relaxation_and_ground_state": ["The learned potential PET-OMat, first guess at the structure, which DFT may not use (73 atoms): 40 s on 4 vCPUs (AMD EPYC).", "r²SCAN+rVV10 single point, 17 runs: from 14 s (73 atoms, 12 k-points, spin-polarised, light settings) to 65 s (73 atoms, 72 k-points) on 16 vCPUs (Intel Xeon), summing to 7.5 min.", "r²SCAN+rVV10 relaxation, 8 runs: from 25 s (73 atoms, 18 k-points, spin-polarised, 2 steps) to 3.6 min (146 atoms, 36 k-points, spin-polarised, 2 steps) on 16 vCPUs (Intel Xeon), summing to 12 min.", "r²SCAN+rVV10 single point with band energies, 3 runs (73 atoms, 72 k-points, spin-polarised): from 89 s (bands at 45 k-points) to 2.6 min (bands at 94 k-points) on 16 vCPUs (Intel Xeon), summing to 6.0 min.", "Together these used 7.0 vCPU-hours."]}}